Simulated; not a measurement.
{"formula": "Rb2SnF8", "space_group": "C2/m", "property": "band gap", "method": {"name": "HSE06, without phonons or spin–orbit coupling, but for the values that name the coupling", "program": "dft"}, "notes": ["HSE06's band edges were sought on its k-mesh, at points where the ground state's bands lie at or near their edges, and where its own levels pointed to a narrower gap. So a place that symmetry doesn't fix is usually taken from those bands, and is only rough.", "The change that spin–orbit coupling makes to the gap is from HSE06 made self-consistent with it.", "Coordinates of k are in the reciprocal axes of the conventional cell."], "structure": {"cell": {"a": 11.011, "b": 6.134, "c": 6.883, "beta": 119.48}, "sites": [["Rb", "4i", 0.2537, 0, 0.7487], ["Sn", "2a", 0, 0, 0], ["F", "4i", 0.1746, 0, 0.2933], ["F", "4i", 0.4269, 0, 0.4561], ["F", "8j", 0.0778, 0.2259, 0.8898]], "relaxed_in": "r²SCAN", "starting_structure": "a calculated one from the Alexandria database"}, "values": {"band_gap_eV": 6.05, "gap_type": "indirect, but nearly direct", "valence_top_at": "zone-boundary point k = (1, 0, −0.5)", "conduction_bottom_at": "near k = (0.52, 0, 0.02)", "least_direct_gap_eV": 6.07, "least_direct_gap_at": "zone-boundary point k = (1, 0, −0.5)", "band_gap_with_spin_orbit_eV": 6.05, "least_direct_gap_with_spin_orbit_eV": 6.06}, "ground_state": {"method": "r²SCAN", "program": "dft", "energy_above_hull_meV_per_atom": 24, "band_gap_eV": 3.94, "band_gap_with_spin_orbit_eV": 3.94, "magnetic_order": "none"}, "notes_on_the_results": {"on_the_method": {"known_error": "In our tests on 19 halides to which it gave over 6 eV, HSE06 was 2 eV narrower than the measured gap on average."}}, "run_times": {"this_property": ["HSE06 single point with band energies, 2 runs (11 atoms, 3×3×3 k-mesh): 6 s (bands at 3 k-points) and 10 s (bands at 7 k-points) on 16 vCPUs (AMD EPYC).", "HSE06+SOC single point with band energies (11 atoms, 3×3×3 k-mesh, bands at 3 k-points): 51 s on 16 vCPUs (AMD EPYC).", "Together these used 18 vCPU-minutes."]}}